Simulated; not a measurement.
{"formula": "K4MgZnSn2", "space_group": "C2/m", "property": "Mössbauer parameters", "of": {"nucleus": "119Sn"}, "method": {"name": "r²SCAN", "program": "dft", "known_error": "In our tests its isomer shifts missed 27 measured ones by 0.12 mm/s on average, and its splittings were typically a quarter off, and too large for tin(II)."}, "notes": ["The parameters are for atoms at rest. Velocities are for the γ ray of 23.87 keV. The splitting has the sign of eQVzz, for the excited level's tabulated quadrupole moment Q of −132 mb (Stone, IAEA, INDC(NDS)-0833, 2021).", "The isomer shift is against CaSnO₃ or SnO₂, from the density at the nucleus by a straight line that is fitted to the measured shifts of 27 sites. How well it ranks similar crystals hasn't been tested.", "Spin–orbit coupling is left out, which can move the gradients at and beside Sn. In our tests it moved some heavy elements' by next to nothing, and Bi's in Bi₂Se₃ by over half."], "caution": "The crystal's structure or ground state is in some doubt; see the notes after the results.", "values": {"sites": {"Sn": {"isomer_shift_mm_per_s": 2.02, "quadrupole_splitting_mm_per_s": -0.17, "Vzz_1e21_V_per_m2": 2.04, "asymmetry": 0.06, "Vzz_axis": "along a"}}}, "structure": {"cell": {"a": 8.6, "b": 10.95, "c": 6.298, "beta": 91.7}, "sites": [["K", "8j", 0.1384, 0.329, 0.7468], ["Mg", "2a", 0, 0, 0], ["Zn", "2c", 0, 0, 0.5], ["Sn", "4i", 0.2527, 0, 0.7385]], "relaxed_in": "r²SCAN", "starting_structure": "a calculated one from the Open Quantum Materials Database"}, "ground_state": {"method": "r²SCAN", "program": "dft", "energy_above_hull_meV_per_atom": 0, "magnetic_order": "none"}, "notes_on_the_results": {"notes": ["By Löwdin's projections, Sn's valence shell holds 1.72 s and 4.08 p electrons, of which the p orbital along the axis of Vzz holds 1.31 electrons, and the two across it 1.39 each on average. These counts move charge from anions to cations, so they compare only between sites with like neighbours, and to about 0.03 electron. In our tests an imbalance of under 0.2 electron followed the gradient poorly. In a few test crystals an s electron was worth about +3.6 mm/s of shift, and a p electron −0.4.", "The remaining notes are on the crystal's structure and ground state.", "In r²SCAN, a gap as narrow as this crystal's is often half the real one, or less."]}, "run_times": {"this_property": ["r²SCAN single point with electric field gradients (8 atoms, 144 k-points): 10 s on 4 vCPUs (AMD EPYC).", "r²SCAN single point (8 atoms, 144 k-points): 15 s on 4 vCPUs (AMD EPYC).", "Together these used 1.7 vCPU-minutes."]}}